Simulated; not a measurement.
{"formula": "PrCrB4", "space_group": "Pbam", "property": "band gap", "method": {"name": "HSE06, without phonons or spin–orbit coupling", "program": "our DFT code", "known_error": "In our tests HSE06 closed several narrow gaps, of up to 0.3 eV, and an optical one of 0.75 eV. A zero can also be false where the real crystal has a lower symmetry."}, "notes": ["The remaining notes are on the crystal's structure and ground state.", "Pr is calculated as trivalent, with its 4f electrons held in the core, so their moment and levels are left out. Its PAW file is pslibrary's, regenerated with an added f projector that was set by agreement with VASP.", "r²SCAN can give a metal moments that are too large, or that the real one lacks, and can choose the wrong order."], "structure": {"cell": {"a": 6.087, "b": 11.78, "c": 3.59}, "sites": [["Pr", "4g", 0.1216, 0.1518, 0], ["Cr", "4g", 0.124, 0.4181, 0], ["B", "4h", 0.0249, 0.6874, 0.5], ["B", "4h", 0.1108, 0.5449, 0.5], ["B", "4h", 0.1431, 0.9671, 0.5], ["B", "4h", 0.2242, 0.8178, 0.5]], "relaxed_in": "r²SCAN", "starting_structure": "a calculated one from the Materials Project"}, "values": {"band_gap_eV": 0.0}, "ground_state": {"method": "r²SCAN", "program": "our DFT code", "energy_above_hull_meV_per_atom": 0, "band_gap_eV": 0.0, "magnetic_order_without_4f_moments": "antiferromagnetic"}, "notes_on_the_results": {"notes": ["The valence and conduction bands overlap, by at least 0.47 eV."]}, "run_times": {"this_property": ["Our DFT code, HSE06 single point with band energies (24 atoms, 64 k-points, bands at 4 k-points, spin-polarised): 13 min on 16 vCPUs (AMD EPYC).", "Our DFT code, HSE06 single point (24 atoms, 64 k-points, spin-polarised): 5.3 min on 16 vCPUs (AMD EPYC).", "Together these used 4.8 vCPU-hours."]}}